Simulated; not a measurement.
{"series": "Loss of OSiMe3 from MCl3(OSiMe3) as a radical, in the gas", "what_changes": "the central atom, M", "about": "These values are gathered from the members' own records, and the series may have further members that aren't given here. A pair of members is compared in the methods that have both. The methods disagree on it if two put it in opposite orders, each by more than any stated margin, and it's otherwise too close to tell if one is within that margin. Signs are counted likewise. A percentage is null where the mean size is within the margin. Agreement between methods doesn't show that they're right.", "quantities": [{"quantity": "the reaction's enthalpy at 298 K, in kJ/mol", "methods_and_checks": [{"for": ["TiCl3(OSiMe3)", "ZrCl3(OSiMe3)", "HfCl3(OSiMe3)", "VCl3(OSiMe3)"], "about": "Single points, in Gaussian bases, on PBE0-D3(BJ) structures, with shared vibrational and spin–orbit terms. CCSD(T) is in a triple-zeta basis, with MP2's correction to quadruple zeta. A member may never have been made. The check that follows covers only the members that are marked as within it. On 30 measured transition metals' bond enthalpies (nearly all to F, Cl or methyl, and none of them to Zr or Hf), ωB97M-V is off by a mean of 18 kJ/mol (4.8%), and passes the marks that were set beforehand."}, {"for": ["SiCl3(OSiMe3)", "GeCl3(OSiMe3)", "SnCl3(OSiMe3)"], "about": "Single points, in Gaussian bases, on PBE0-D3(BJ) structures, with shared vibrational and spin–orbit terms. CCSD(T) is in a triple-zeta basis, with MP2's correction to quadruple zeta. A member may never have been made. The check that follows covers only the members that are marked as within it. On 36 measured main-group bond enthalpies (nearly all to H, halogens or alkyls, and none of them to Ga or In), ωB97M-V is off by a mean of 10 kJ/mol (3.1%), and passes the marks that were set beforehand."}], "members": [{"member": "TiCl3(OSiMe3)", "note": "ωB97M-V's reaction energy is 38 kJ/mol below CCSD(T)'s 494 (both electronic), so the main value is unsure.", "ωB97M-V": 445.8, "PBE0-D3(BJ)": 452.4, "r²SCAN-D4": 476.4, "ωB97M(2)": 478.5, "CCSD(T)": 484.2}, {"member": "ZrCl3(OSiMe3)", "ωB97M-V": 556.4, "PBE0-D3(BJ)": 545.9, "r²SCAN-D4": 543.2, "ωB97M(2)": 565.3, "CCSD(T)": 568.4}, {"member": "HfCl3(OSiMe3)", "ωB97M-V": 586.1, "PBE0-D3(BJ)": 572.1, "r²SCAN-D4": 569.5, "ωB97M(2)": 595.4, "CCSD(T)": 604.0}, {"member": "VCl3(OSiMe3)", "note": "ωB97M-V's reaction energy is 37 kJ/mol below CCSD(T)'s 417 (both electronic), so the main value is unsure. The DFT code warned of VCl3 in CCSD(T) (reference not lowest), so that method's value is less sure.", "ωB97M-V": 370.1, "PBE0-D3(BJ)": 375.9, "r²SCAN-D4": 406.0, "ωB97M(2)": 414.9, "CCSD(T)": 407.3}, {"member": "SiCl3(OSiMe3)", "ωB97M-V": 573.5, "PBE0-D3(BJ)": 543.9, "r²SCAN-D4": 535.7, "ωB97M(2)": 576.9, "CCSD(T)": 579.5}, {"member": "GeCl3(OSiMe3)", "ωB97M-V": 426.2, "PBE0-D3(BJ)": 410.9, "r²SCAN-D4": 401.3, "ωB97M(2)": 442.8, "CCSD(T)": 446.8}, {"member": "SnCl3(OSiMe3)", "ωB97M-V": 377.7, "PBE0-D3(BJ)": 360.0, "r²SCAN-D4": 352.3, "ωB97M(2)": 391.3, "CCSD(T)": 392.3}], "agreement": {"margin": 4.0, "all methods": {"on_each_member's_sign": {"agree": 7, "disagree": 0}, "on_each_pair's_order": {"agree": 18, "disagree": 3}}, "PBE0-D3(BJ) against ωB97M-V": {"on_each_member's_sign": {"agree": 7, "disagree": 0}, "on_each_pair's_order": {"agree": 19, "disagree": 1, "too_close_to_tell": 1}, "mean_difference": -10.7, "mean_absolute_difference_as_percent_of_the_mean_size": 3.0, "mean_absolute_difference_in_changes_between_members_as_percent_of_their_mean_size": 13.7}, "r²SCAN-D4 against ωB97M-V": {"on_each_member's_sign": {"agree": 7, "disagree": 0}, "on_each_pair's_order": {"agree": 18, "disagree": 3}, "mean_difference": -7.34, "mean_absolute_difference_as_percent_of_the_mean_size": 5.5, "mean_absolute_difference_in_changes_between_members_as_percent_of_their_mean_size": 29.5}, "ωB97M(2) against ωB97M-V": {"on_each_member's_sign": {"agree": 7, "disagree": 0}, "on_each_pair's_order": {"agree": 20, "disagree": 1}, "mean_difference": 18.5, "mean_absolute_difference_as_percent_of_the_mean_size": 3.9, "mean_absolute_difference_in_changes_between_members_as_percent_of_their_mean_size": 15.3}, "CCSD(T) against ωB97M-V": {"on_each_member's_sign": {"agree": 7, "disagree": 0}, "on_each_pair's_order": {"agree": 20, "disagree": 1}, "mean_difference": 21.0, "mean_absolute_difference_as_percent_of_the_mean_size": 4.4, "mean_absolute_difference_in_changes_between_members_as_percent_of_their_mean_size": 13.1}}}, {"quantity": "the length of the bond that breaks, in Å", "methods_and_checks": ["Relaxed in PBE0-D3(BJ), in the DFT code. On 33 measured gas-phase bond lengths, PBE0-D3(BJ) is off by a mean of 0.009 Å (0.5%), and passes the marks that were set beforehand."], "members": [{"member": "TiCl3(OSiMe3)", "PBE0-D3(BJ)": 1.724}, {"member": "ZrCl3(OSiMe3)", "PBE0-D3(BJ)": 1.872}, {"member": "HfCl3(OSiMe3)", "PBE0-D3(BJ)": 1.871}, {"member": "VCl3(OSiMe3)", "PBE0-D3(BJ)": 1.695}, {"member": "SiCl3(OSiMe3)", "PBE0-D3(BJ)": 1.59}, {"member": "GeCl3(OSiMe3)", "PBE0-D3(BJ)": 1.716}, {"member": "SnCl3(OSiMe3)", "PBE0-D3(BJ)": 1.911}]}]}